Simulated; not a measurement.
{"material": "amorphous Tb₀.₈Ge₀.₂O₁.₁₆N₀.₂₉ on 4H-SiC", "family": "amorphous insulators on GaN and silicon carbide", "design": {"channel": "4H-SiC", "host": "Tb", "guest": "Ge", "share": 0.2, "nitrogen": 0.2}, "what": "one periodic stack of amorphous Tb₀.₈Ge₀.₂O₁.₁₆N₀.₂₉ and 4H-SiC(0001), with two interfaces", "formula": "Tb32C120Ge8H24N14O55Si120", "method": "Quenched from the melt with the learned potential PET-MAD, and partly relaxed in r²SCAN (our DFT code) with the channel's inner planes held. The barriers use this stack's line-up, HSE06 edges for the channel, and dielectric-dependent PBE0 edges for the vibrating glass. The channel is two mirrored halves, whose backs are capped with hydrogen and face each other across a gap.", "check_against_measurements": {"summary": "Barriers for holes were compared with 18 photoemission values from three groups, mostly of simple oxides on GaN. A change of insulator within one group's values was 0.63 eV off, against 1.03 eV for predicting no change, but among the metal oxides alone it was hardly better than predicting no change. Barriers for electrons failed the same check (1.6 eV off, no better than no change), and oxynitrides, the interface's own dipole and the other properties are unchecked.", "properties": {"barrier for holes": {"bar": "missed, with an error in a change of 0.63 eV, where 0.5 was allowed and predicting no change gives 1.03", "least_change_taken_as_resolved": "0.65 eV"}}, "failed": {"barrier for electrons": "an error in a change of 1.63 eV, against a bar of 0.50 and 1.60 for predicting no change"}}, "known_limit": "Against 12 measured cases on GaN and SiC, ten of this method's conduction edges were within about 0.8 eV, as often high as low. MgO's was about 3 eV too low, and that of an oxide of Al and Ti 1.5 eV too high. So a change in the barrier for electrons between insulators was no better than predicting none. Where our DFT code holds a lanthanide's 4f shell in the core, it uses pslibrary's PAW files with an added f projector. That projector was set by agreement with VASP, so a repeat in VASP isn't wholly independent.", "caveats": ["The learned potential treated Tb as Y. DFT has Tb with its 4f shell in the core, so the edges leave out any 4f levels.", "By our own rule, a cell is partly crystallised if its cations' strongest Bragg peak is over half a perfect crystal's. Glassy ones have 0.15 to 0.4 of it, and some lie between.", "The hybrid's gaps of these glasses can miss those of real films by about 2 eV either way. Silica's is 9.9 eV against a measured 8.9 (Afanas'ev and Stesmans, 2000), and MgO's barriers on GaN are 2.3 eV for holes and 0.1 for electrons, against a measured 1.2 and 2.8 (Supardan and colleagues, 2019)."], "quench_ps": 13.8, "partly_crystallised": false, "strongest_bragg_peak_of_the_cations": 0.248, "barriers_ev": {"electrons": null, "holes": null}, "r2scan_gap_at_one_k_point_ev": 0.016, "largest_force_left_ev_angstrom": 0.413, "structure_from_learned_potential": {"lattice_angstrom": [[9.228, 5.328, 0.0], [-9.228, 5.328, 0.0], [0.0, 0.0, 47.253]], "sites_fractional": [["Si", 0.0106, 0.5105, 0.5791], ["Si", 0.1592, 0.8418, 0.5825], ["Si", 0.0002, 0.0122, 0.5815], ["Si", 0.1671, 0.3363, 0.5813], ["Si", 0.3381, 0.6706, 0.5801], ["Si", 0.3418, 0.1717, 0.5795], ["Si", 0.4965, 0.501, 0.5792], ["Si", 0.6737, 0.8372, 0.5785], ["Si", 0.4945, 0.9956, 0.5843], ["Si", 0.6659, 0.3392, 0.5832], ["Si", 0.831, 0.6633, 0.5792], ["Si", 0.8346, 0.1746, 0.5819], ["C", 0.1729, 0.6777, 0.5667], ["C", 0.3329, 0.0006, 0.5674], ["C", 0.1711, 0.1719, 0.5673], ["C", 0.3313, 0.501, 0.5665], ["C", 0.5041, 0.8365, 0.567], ["C", 0.5046, 0.3393, 0.5663], ["C", 0.6653, 0.6656, 0.5659], ["C", 0.8358, 0.0098, 0.5665], ["C", 0.6637, 0.1692, 0.5698], ["C", 0.836, 0.4993, 0.5668], ["C", 0.9939, 0.8387, 0.5672], ["C", 0.0023, 0.3375, 0.567], ["Si", 0.1681, 0.6695, 0.5271], ["Si", 0.3333, 0.9994, 0.5276], ["Si", 0.1673, 0.1673, 0.5272], ["Si", 0.3325, 0.4997, 0.5268], ["Si", 0.5004, 0.8345, 0.5272], ["Si", 0.5014, 0.3342, 0.5268], ["Si", 0.6662, 0.6662, 0.5264], ["Si", 0.834, 0.0023, 0.5269], ["Si", 0.6656, 0.167, 0.5284], ["Si", 0.8334, 0.4991, 0.527], ["Si", 0.9992, 0.8348, 0.5273], ["Si", 0.0002, 0.3336, 0.5271], ["C", 0.1667, 0.5, 0.5135], ["C", 0.3333, 0.8333, 0.5135], ["C", 0.1667, 1.0, 0.5135], ["C", 0.3333, 0.3333, 0.5135], ["C", 0.5, 0.6667, 0.5135], ["C", 0.5, 0.1667, 0.5135], ["C", 0.6667, 0.5, 0.5135], ["C", 0.8333, 0.8333, 0.5135], ["C", 0.6667, 1.0, 0.5135], ["C", 0.8333, 0.3333, 0.5135], ["C", 0.0, 0.6667, 0.5135], ["C", 0.0, 0.1667, 0.5135], ["Si", 0.1667, 0.5, 0.4734], ["Si", 0.3333, 0.8333, 0.4734], ["Si", 0.1667, 1.0, 0.4734], ["Si", 0.3333, 0.3333, 0.4734], ["Si", 0.5, 0.6667, 0.4734], ["Si", 0.5, 0.1667, 0.4734], ["Si", 0.6667, 0.5, 0.4734], ["Si", 0.8333, 0.8333, 0.4734], ["Si", 0.6667, 1.0, 0.4734], ["Si", 0.8333, 0.3333, 0.4734], ["Si", 0.0, 0.6667, 0.4734], ["Si", 0.0, 0.1667, 0.4734], ["C", 0.1667, 0.6667, 0.46], ["C", 0.3333, 0.0, 0.46], ["C", 0.1667, 0.1667, 0.46], ["C", 0.3333, 0.5, 0.46], ["C", 0.5, 0.8333, 0.46], ["C", 0.5, 0.3333, 0.46], ["C", 0.6667, 0.6667, 0.46], ["C", 0.8333, 0.0, 0.46], ["C", 0.6667, 0.1667, 0.46], ["C", 0.8333, 0.5, 0.46], ["C", 0.0, 0.8333, 0.46], ["C", 0.0, 0.3333, 0.46], ["Si", 0.1667, 0.6667, 0.4201], ["Si", 0.3333, 0.0, 0.4201], ["Si", 0.1667, 0.1667, 0.4201], ["Si", 0.3333, 0.5, 0.4201], ["Si", 0.5, 0.8333, 0.4201], ["Si", 0.5, 0.3333, 0.4201], ["Si", 0.6667, 0.6667, 0.4201], ["Si", 0.8333, 0.0, 0.4201], ["Si", 0.6667, 0.1667, 0.4201], ["Si", 0.8333, 0.5, 0.4201], ["Si", 0.0, 0.8333, 0.4201], ["Si", 0.0, 0.3333, 0.4201], ["C", 1.0, 0.5, 0.4069], ["C", 0.1667, 0.8333, 0.4069], ["C", 0.0, 0.0, 0.4069], ["C", 0.1667, 0.3333, 0.4069], ["C", 0.3333, 0.6667, 0.4069], ["C", 0.3333, 0.1667, 0.4069], ["C", 0.5, 0.5, 0.4069], ["C", 0.6667, 0.8333, 0.4069], ["C", 0.5, 1.0, 0.4069], ["C", 0.6667, 0.3333, 0.4069], ["C", 0.8333, 0.6667, 0.4069], ["C", 0.8333, 0.1667, 0.4069], ["Si", 1.0, 0.5, 0.3668], ["Si", 0.1667, 0.8333, 0.3668], ["Si", 0.0, 0.0, 0.3668], ["Si", 0.1667, 0.3333, 0.3668], ["Si", 0.3333, 0.6667, 0.3668], ["Si", 0.3333, 0.1667, 0.3668], ["Si", 0.5, 0.5, 0.3668], ["Si", 0.6667, 0.8333, 0.3668], ["Si", 0.5, 1.0, 0.3668], ["Si", 0.6667, 0.3333, 0.3668], ["Si", 0.8333, 0.6667, 0.3668], ["Si", 0.8333, 0.1667, 0.3668], ["C", 0.1667, 0.6667, 0.3535], ["C", 0.3333, 0.0, 0.3535], ["C", 0.1667, 0.1667, 0.3535], ["C", 0.3333, 0.5, 0.3535], ["C", 0.5, 0.8333, 0.3535], ["C", 0.5, 0.3333, 0.3535], ["C", 0.6667, 0.6667, 0.3535], ["C", 0.8333, 0.0, 0.3535], ["C", 0.6667, 0.1667, 0.3535], ["C", 0.8333, 0.5, 0.3535], ["C", 0.0, 0.8333, 0.3535], ["C", 0.0, 0.3333, 0.3535], ["H", 0.1667, 0.6667, 0.3308], ["H", 0.3333, 0.0, 0.3308], ["H", 0.1667, 0.1667, 0.3308], ["H", 0.3333, 0.5, 0.3308], ["H", 0.5, 0.8333, 0.3308], ["H", 0.5, 0.3333, 0.3308], ["H", 0.6667, 0.6667, 0.3308], ["H", 0.8333, 0.0, 0.3308], ["H", 0.6667, 0.1667, 0.3308], ["H", 0.8333, 0.5, 0.3308], ["H", 0.0, 0.8333, 0.3308], ["H", 0.0, 0.3333, 0.3308], ["Si", 0.0041, 0.4999, 0.9992], ["Si", 0.1664, 0.8344, 0.9991], ["Si", 0.007, 0.006, 0.999], ["Si", 0.1707, 0.3328, 0.9985], ["Si", 0.3372, 0.6683, 0.9992], ["Si", 0.3408, 0.168, 0.9999], ["Si", 0.5003, 0.502, 0.9996], ["Si", 0.6702, 0.835, 0.0054], ["Si", 0.5012, 0.9988, 0.999], ["Si", 0.6685, 0.3408, 0.0001], ["Si", 0.8402, 0.6713, 0.9993], ["Si", 0.8294, 0.1703, 0.9999], ["C", 0.17, 0.6684, 0.0127], ["C", 0.3354, 0.9984, 0.013], ["C", 0.1722, 0.1691, 0.0131], ["C", 0.3339, 0.5013, 0.0128], ["C", 0.5024, 0.8342, 0.0137], ["C", 0.5021, 0.3377, 0.0139], ["C", 0.6705, 0.6675, 0.0134], ["C", 0.8368, 0.0044, 0.0127], ["C", 0.6638, 0.1689, 0.0133], ["C", 0.8386, 0.5042, 0.013], ["C", 0.0021, 0.8375, 0.0133], ["C", 0.0022, 0.3323, 0.0128], ["Si", 0.1671, 0.6668, 0.0527], ["Si", 0.3337, 0.9997, 0.0529], ["Si", 0.1679, 0.1672, 0.0529], ["Si", 0.3326, 0.4995, 0.0528], ["Si", 0.4997, 0.8335, 0.0538], ["Si", 0.5, 0.3339, 0.0533], ["Si", 0.6673, 0.6662, 0.0537], ["Si", 0.8345, 0.0013, 0.0535], ["Si", 0.6657, 0.1673, 0.053], ["Si", 0.8347, 0.5009, 0.0529], ["Si", 0.0007, 0.8341, 0.053], ["Si", 0.0006, 0.3334, 0.0528], ["C", 0.1667, 0.5, 0.0665], ["C", 0.3333, 0.8333, 0.0665], ["C", 0.1667, 1.0, 0.0665], ["C", 0.3333, 0.3333, 0.0665], ["C", 0.5, 0.6667, 0.0665], ["C", 0.5, 0.1667, 0.0665], ["C", 0.6667, 0.5, 0.0665], ["C", 0.8333, 0.8333, 0.0665], ["C", 0.6667, 1.0, 0.0665], ["C", 0.8333, 0.3333, 0.0665], ["C", 0.0, 0.6667, 0.0665], ["C", 0.0, 0.1667, 0.0665], ["Si", 0.1667, 0.5, 0.1066], ["Si", 0.3333, 0.8333, 0.1066], ["Si", 0.1667, 1.0, 0.1066], ["Si", 0.3333, 0.3333, 0.1066], ["Si", 0.5, 0.6667, 0.1066], ["Si", 0.5, 0.1667, 0.1066], ["Si", 0.6667, 0.5, 0.1066], ["Si", 0.8333, 0.8333, 0.1066], ["Si", 0.6667, 1.0, 0.1066], ["Si", 0.8333, 0.3333, 0.1066], ["Si", 0.0, 0.6667, 0.1066], ["Si", 0.0, 0.1667, 0.1066], ["C", 0.1667, 0.6667, 0.1199], ["C", 0.3333, 0.0, 0.1199], ["C", 0.1667, 0.1667, 0.1199], ["C", 0.3333, 0.5, 0.1199], ["C", 0.5, 0.8333, 0.1199], ["C", 0.5, 0.3333, 0.1199], ["C", 0.6667, 0.6667, 0.1199], ["C", 0.8333, 0.0, 0.1199], ["C", 0.6667, 0.1667, 0.1199], ["C", 0.8333, 0.5, 0.1199], ["C", 0.0, 0.8333, 0.1199], ["C", 0.0, 0.3333, 0.1199], ["Si", 0.1667, 0.6667, 0.1599], ["Si", 0.3333, 0.0, 0.1599], ["Si", 0.1667, 0.1667, 0.1599], ["Si", 0.3333, 0.5, 0.1599], ["Si", 0.5, 0.8333, 0.1599], ["Si", 0.5, 0.3333, 0.1599], ["Si", 0.6667, 0.6667, 0.1599], ["Si", 0.8333, 0.0, 0.1599], ["Si", 0.6667, 0.1667, 0.1599], ["Si", 0.8333, 0.5, 0.1599], ["Si", 0.0, 0.8333, 0.1599], ["Si", 0.0, 0.3333, 0.1599], ["C", 1.0, 0.5, 0.1731], ["C", 0.1667, 0.8333, 0.1731], ["C", 0.0, 0.0, 0.1731], ["C", 0.1667, 0.3333, 0.1731], ["C", 0.3333, 0.6667, 0.1731], ["C", 0.3333, 0.1667, 0.1731], ["C", 0.5, 0.5, 0.1731], ["C", 0.6667, 0.8333, 0.1731], ["C", 0.5, 1.0, 0.1731], ["C", 0.6667, 0.3333, 0.1731], ["C", 0.8333, 0.6667, 0.1731], ["C", 0.8333, 0.1667, 0.1731], ["Si", 1.0, 0.5, 0.2131], ["Si", 0.1667, 0.8333, 0.2131], ["Si", 0.0, 0.0, 0.2131], ["Si", 0.1667, 0.3333, 0.2131], ["Si", 0.3333, 0.6667, 0.2131], ["Si", 0.3333, 0.1667, 0.2131], ["Si", 0.5, 0.5, 0.2131], ["Si", 0.6667, 0.8333, 0.2131], ["Si", 0.5, 1.0, 0.2131], ["Si", 0.6667, 0.3333, 0.2131], ["Si", 0.8333, 0.6667, 0.2131], ["Si", 0.8333, 0.1667, 0.2131], ["C", 0.1667, 0.6667, 0.2265], ["C", 0.3333, 0.0, 0.2265], ["C", 0.1667, 0.1667, 0.2265], ["C", 0.3333, 0.5, 0.2265], ["C", 0.5, 0.8333, 0.2265], ["C", 0.5, 0.3333, 0.2265], ["C", 0.6667, 0.6667, 0.2265], ["C", 0.8333, 0.0, 0.2265], ["C", 0.6667, 0.1667, 0.2265], ["C", 0.8333, 0.5, 0.2265], ["C", 0.0, 0.8333, 0.2265], ["C", 0.0, 0.3333, 0.2265], ["H", 0.1667, 0.6667, 0.2491], ["H", 0.3333, 0.0, 0.2491], ["H", 0.1667, 0.1667, 0.2491], ["H", 0.3333, 0.5, 0.2491], ["H", 0.5, 0.8333, 0.2491], ["H", 0.5, 0.3333, 0.2491], ["H", 0.6667, 0.6667, 0.2491], ["H", 0.8333, 0.0, 0.2491], ["H", 0.6667, 0.1667, 0.2491], ["H", 0.8333, 0.5, 0.2491], ["H", 0.0, 0.8333, 0.2491], ["H", 0.0, 0.3333, 0.2491], ["N", 0.0824, 0.0628, 0.9014], ["O", 0.2513, 0.9438, 0.7903], ["Tb", 0.8752, 0.4177, 0.6432], ["O", 0.6078, 0.2758, 0.8378], ["Tb", 0.5204, 0.1391, 0.6526], ["O", 0.2722, 0.9878, 0.6774], ["O", 0.6685, 0.3569, 0.9661], ["O", 0.9934, 0.3197, 0.6628], ["N", 0.0366, 0.3782, 0.7516], ["O", 0.1315, 0.8038, 0.9079], ["O", 0.4223, 0.1292, 0.906], ["Tb", 0.802, 0.1804, 0.7656], ["O", 0.3485, 0.4857, 0.8477], ["N", 0.3966, 0.7382, 0.9004], ["Tb", 0.3653, 0.8382, 0.7728], ["Tb", 0.2687, 0.4787, 0.8894], ["O", 0.8134, 0.6367, 0.6132], ["Tb", 0.764, 0.4969, 0.8211], ["O", 0.4774, 0.4897, 0.6142], ["Tb", 0.7552, 0.5383, 0.7573], ["O", 0.3625, 0.6751, 0.6682], ["O", 0.559, 0.0444, 0.779], ["Ge", 0.5933, 0.3854, 0.6979], ["N", 0.6654, 0.8323, 0.7083], ["O", 0.5765, 0.4224, 0.7907], ["O", 0.3677, 0.1835, 0.6135], ["Tb", 0.9735, 0.4092, 0.7051], ["O", 0.7366, 0.3583, 0.6832], ["N", 0.4688, 0.3423, 0.6669], ["Tb", 0.8425, 0.9977, 0.8921], ["O", 0.0458, 0.6025, 0.6744], ["Ge", 0.1345, 0.848, 0.8219], ["Tb", 0.4052, 0.4724, 0.8007], ["Tb", 0.1049, 0.7949, 0.7085], ["O", 0.6694, 0.5595, 0.8574], ["O", 0.0144, 0.494, 0.9649], ["Tb", 0.1222, 0.0746, 0.775], ["Tb", 0.2996, 0.4399, 0.6541], ["O", 0.0904, 0.4778, 0.9101], ["Tb", 0.5663, 0.689, 0.8578], ["O", 0.8995, 0.0551, 0.781], ["Tb", 0.9903, 0.2975, 0.9375], ["O", 0.5913, 0.0098, 0.6768], ["O", 0.4925, 0.2453, 0.7218], ["Tb", 0.3266, 0.9178, 0.8859], ["O", 0.3589, 0.1682, 0.9661], ["O", 0.2378, 0.4591, 0.706], ["O", 0.8124, 0.1721, 0.966], ["Ge", 0.7227, 0.7078, 0.6941], ["O", 0.3541, 0.6839, 0.9649], ["O", 0.347, 0.6625, 0.6145], ["O", 0.84, 0.0164, 0.6629], ["Tb", 0.1693, 0.1311, 0.8477], ["Tb", 0.7937, 0.8613, 0.8069], ["Ge", 0.0266, 0.5277, 0.7715], ["O", 0.0135, 0.017, 0.9649], ["O", 0.2442, 0.2711, 0.7475], ["Tb", 0.6622, 0.5348, 0.9353], ["N", 0.0781, 0.2055, 0.8999], ["O", 0.5072, 0.9842, 0.9646], ["O", 0.3588, 0.5745, 0.7597], ["Tb", 0.6087, 0.1788, 0.9357], ["O", 0.832, 0.6905, 0.7918], ["O", 0.5585, 0.7073, 0.8126], ["Tb", 0.4175, 0.6965, 0.7121], ["N", 0.9995, 0.0353, 0.6178], ["Tb", 0.9951, 0.8596, 0.9341], ["O", 0.8498, 0.1972, 0.617], ["Tb", 0.2706, 0.1639, 0.7068], ["O", 0.3092, 0.8006, 0.7299], ["O", 0.8406, 0.6779, 0.9647], ["O", 0.1486, 0.199, 0.6661], ["Tb", 0.2062, 0.7191, 0.6404], ["Ge", 0.7413, 0.0151, 0.6942], ["Tb", 0.1982, 0.054, 0.6397], ["O", 0.0319, 0.9506, 0.8204], ["O", 0.6976, 0.3843, 0.91], ["Ge", 0.2147, 0.4159, 0.743], ["O", 0.6956, 0.0477, 0.9149], ["Ge", 0.9848, 0.1729, 0.6411], ["O", 0.4294, 0.418, 0.9071], ["Tb", 0.5539, 0.8348, 0.6433], ["O", 0.0382, 0.532, 0.6133], ["N", 0.8349, 0.403, 0.7835], ["Tb", 0.1796, 0.6685, 0.936], ["Tb", 0.2714, 0.2183, 0.9306], ["O", 0.9653, 0.5884, 0.7348], ["O", 0.8191, 0.162, 0.7178], ["O", 0.279, 0.0004, 0.8473], ["Tb", 0.556, 0.826, 0.9355], ["O", 0.7467, 0.7892, 0.9185], ["N", 0.6504, 0.5527, 0.7172], ["Tb", 0.5488, 0.3386, 0.8769], ["O", 0.6974, 0.8349, 0.6121], ["O", 0.7656, 0.905, 0.852], ["Ge", 0.5977, 0.4723, 0.6385], ["O", 0.5074, 0.5152, 0.9657], ["O", 0.9143, 0.7962, 0.6861], ["Tb", 0.8677, 0.8167, 0.6395], ["O", 0.1498, 0.8261, 0.965], ["N", 0.2822, 0.2291, 0.8089], ["O", 0.1733, 0.3251, 0.9637], ["N", 0.1307, 0.8467, 0.6177], ["O", 0.139, 0.9826, 0.7338], ["N", 0.6599, 0.3494, 0.6209], ["Tb", 0.4685, 0.181, 0.8019], ["N", 0.4817, 0.9743, 0.6202], ["O", 0.1612, 0.3346, 0.6163], ["N", 0.6428, 0.6463, 0.6583]]}, "structure_after_r2scan": {"lattice_angstrom": [[9.228, 5.328, 0.0], [-9.228, 5.328, 0.0], [0.0, 0.0, 47.253]], "sites_fractional": [["Si", 0.0088, 0.5073, 0.5791], ["Si", 0.1632, 0.8368, 0.5812], ["Si", 0.0014, 0.0081, 0.5814], ["Si", 0.1663, 0.3327, 0.5814], ["Si", 0.3368, 0.6668, 0.58], ["Si", 0.3407, 0.1697, 0.5792], ["Si", 0.4956, 0.498, 0.5791], ["Si", 0.6733, 0.8337, 0.5788], ["Si", 0.4937, 0.9911, 0.5834], ["Si", 0.6655, 0.3365, 0.5827], ["Si", 0.8308, 0.6605, 0.579], ["Si", 0.8343, 0.1705, 0.5817], ["C", 0.1721, 0.6735, 0.5665], ["C", 0.3324, 0.9991, 0.5667], ["C", 0.1701, 0.1689, 0.5671], ["C", 0.3304, 0.4983, 0.5667], ["C", 0.5034, 0.8329, 0.567], ["C", 0.5037, 0.3367, 0.5662], ["C", 0.6648, 0.6631, 0.566], ["C", 0.8352, 0.0059, 0.5667], ["C", 0.6631, 0.1658, 0.5698], ["C", 0.8354, 0.4969, 0.5666], ["C", 0.9938, 0.8352, 0.5671], ["C", 0.001, 0.3347, 0.5673], ["Si", 0.1681, 0.6684, 0.5268], ["Si", 0.3336, 0.9994, 0.527], ["Si", 0.1673, 0.1671, 0.5271], ["Si", 0.3324, 0.4993, 0.5268], ["Si", 0.5006, 0.8336, 0.5271], ["Si", 0.5013, 0.3341, 0.5267], ["Si", 0.6661, 0.6657, 0.5265], ["Si", 0.8343, 0.0017, 0.5269], ["Si", 0.6657, 0.1665, 0.5281], ["Si", 0.8331, 0.4986, 0.5269], ["Si", 0.9998, 0.8342, 0.527], ["Si", 0.0002, 0.3333, 0.5272], ["C", 0.1667, 0.5, 0.5135], ["C", 0.3333, 0.8333, 0.5135], ["C", 0.1667, 1.0, 0.5135], ["C", 0.3333, 0.3333, 0.5135], ["C", 0.5, 0.6667, 0.5135], ["C", 0.5, 0.1667, 0.5135], ["C", 0.6667, 0.5, 0.5135], ["C", 0.8333, 0.8333, 0.5135], ["C", 0.6667, 1.0, 0.5135], ["C", 0.8333, 0.3333, 0.5135], ["C", 0.0, 0.6667, 0.5135], ["C", 0.0, 0.1667, 0.5135], ["Si", 0.1667, 0.5, 0.4734], ["Si", 0.3333, 0.8333, 0.4734], ["Si", 0.1667, 1.0, 0.4734], ["Si", 0.3333, 0.3333, 0.4734], ["Si", 0.5, 0.6667, 0.4734], ["Si", 0.5, 0.1667, 0.4734], ["Si", 0.6667, 0.5, 0.4734], ["Si", 0.8333, 0.8333, 0.4734], ["Si", 0.6667, 1.0, 0.4734], ["Si", 0.8333, 0.3333, 0.4734], ["Si", 0.0, 0.6667, 0.4734], ["Si", 0.0, 0.1667, 0.4734], ["C", 0.1667, 0.6667, 0.46], ["C", 0.3333, 0.0, 0.46], ["C", 0.1667, 0.1667, 0.46], ["C", 0.3333, 0.5, 0.46], ["C", 0.5, 0.8333, 0.46], ["C", 0.5, 0.3333, 0.46], ["C", 0.6667, 0.6667, 0.46], ["C", 0.8333, 0.0, 0.46], ["C", 0.6667, 0.1667, 0.46], ["C", 0.8333, 0.5, 0.46], ["C", 0.0, 0.8333, 0.46], ["C", 0.0, 0.3333, 0.46], ["Si", 0.1667, 0.6667, 0.4201], ["Si", 0.3333, 0.0, 0.4201], ["Si", 0.1667, 0.1667, 0.4201], ["Si", 0.3333, 0.5, 0.4201], ["Si", 0.5, 0.8333, 0.4201], ["Si", 0.5, 0.3333, 0.4201], ["Si", 0.6667, 0.6667, 0.4201], ["Si", 0.8333, 0.0, 0.4201], ["Si", 0.6667, 0.1667, 0.4201], ["Si", 0.8333, 0.5, 0.4201], ["Si", 0.0, 0.8333, 0.4201], ["Si", 0.0, 0.3333, 0.4201], ["C", 1.0, 0.5, 0.4069], ["C", 0.1667, 0.8333, 0.4069], ["C", 0.0, 0.0, 0.4069], ["C", 0.1667, 0.3333, 0.4069], ["C", 0.3333, 0.6667, 0.4069], ["C", 0.3333, 0.1667, 0.4069], ["C", 0.5, 0.5, 0.4069], ["C", 0.6667, 0.8333, 0.4069], ["C", 0.5, 1.0, 0.4069], ["C", 0.6667, 0.3333, 0.4069], ["C", 0.8333, 0.6667, 0.4069], ["C", 0.8333, 0.1667, 0.4069], ["Si", 1.0, 0.5, 0.3668], ["Si", 0.1667, 0.8333, 0.3668], ["Si", 0.0, 0.0, 0.3668], ["Si", 0.1667, 0.3333, 0.3668], ["Si", 0.3333, 0.6667, 0.3668], ["Si", 0.3333, 0.1667, 0.3668], ["Si", 0.5, 0.5, 0.3668], ["Si", 0.6667, 0.8333, 0.3668], ["Si", 0.5, 1.0, 0.3668], ["Si", 0.6667, 0.3333, 0.3668], ["Si", 0.8333, 0.6667, 0.3668], ["Si", 0.8333, 0.1667, 0.3668], ["C", 0.1667, 0.6667, 0.3535], ["C", 0.3333, 0.0, 0.3535], ["C", 0.1667, 0.1667, 0.3535], ["C", 0.3333, 0.5, 0.3535], ["C", 0.5, 0.8333, 0.3535], ["C", 0.5, 0.3333, 0.3535], ["C", 0.6667, 0.6667, 0.3535], ["C", 0.8333, 0.0, 0.3535], ["C", 0.6667, 0.1667, 0.3535], ["C", 0.8333, 0.5, 0.3535], ["C", 0.0, 0.8333, 0.3535], ["C", 0.0, 0.3333, 0.3535], ["H", 0.1667, 0.6667, 0.3308], ["H", 0.3333, 0.0, 0.3308], ["H", 0.1667, 0.1667, 0.3308], ["H", 0.3333, 0.5, 0.3308], ["H", 0.5, 0.8333, 0.3308], ["H", 0.5, 0.3333, 0.3308], ["H", 0.6667, 0.6667, 0.3308], ["H", 0.8333, 0.0, 0.3308], ["H", 0.6667, 0.1667, 0.3308], ["H", 0.8333, 0.5, 0.3308], ["H", 0.0, 0.8333, 0.3308], ["H", 0.0, 0.3333, 0.3308], ["Si", 0.999, 0.4964, 0.9995], ["Si", 0.1619, 0.8306, 0.9988], ["Si", 0.0057, 0.0033, 0.9987], ["Si", 0.1683, 0.3303, 0.999], ["Si", 0.3292, 0.663, 0.9995], ["Si", 0.3399, 0.1659, 0.9993], ["Si", 0.4954, 0.5006, 0.9997], ["Si", 0.6675, 0.8321, 0.0079], ["Si", 0.4961, 0.9948, 0.9988], ["Si", 0.666, 0.3391, 0.9993], ["Si", 0.836, 0.6679, 0.9992], ["Si", 0.8223, 0.1634, 0.999], ["C", 0.165, 0.6654, 0.0129], ["C", 0.3315, 0.9956, 0.0126], ["C", 0.171, 0.1667, 0.0127], ["C", 0.33, 0.4988, 0.0132], ["C", 0.4987, 0.8305, 0.0133], ["C", 0.5, 0.3364, 0.0133], ["C", 0.667, 0.6647, 0.0134], ["C", 0.8348, 0.0015, 0.0123], ["C", 0.6603, 0.1664, 0.0126], ["C", 0.8348, 0.5014, 0.0128], ["C", 0.9985, 0.8346, 0.013], ["C", 0.9972, 0.3275, 0.0122], ["Si", 0.166, 0.6661, 0.0528], ["Si", 0.3329, 0.9993, 0.0527], ["Si", 0.1681, 0.1666, 0.0528], ["Si", 0.3318, 0.4988, 0.053], ["Si", 0.4989, 0.8328, 0.0541], ["Si", 0.4994, 0.3335, 0.053], ["Si", 0.6668, 0.6655, 0.054], ["Si", 0.8345, 0.001, 0.0537], ["Si", 0.6651, 0.1674, 0.0528], ["Si", 0.8341, 0.5005, 0.0529], ["Si", 0.0003, 0.8336, 0.0528], ["Si", 0.9994, 0.3323, 0.0526], ["C", 0.1667, 0.5, 0.0665], ["C", 0.3333, 0.8333, 0.0665], ["C", 0.1667, 1.0, 0.0665], ["C", 0.3333, 0.3333, 0.0665], ["C", 0.5, 0.6667, 0.0665], ["C", 0.5, 0.1667, 0.0665], ["C", 0.6667, 0.5, 0.0665], ["C", 0.8333, 0.8333, 0.0665], ["C", 0.6667, 1.0, 0.0665], ["C", 0.8333, 0.3333, 0.0665], ["C", 0.0, 0.6667, 0.0665], ["C", 0.0, 0.1667, 0.0665], ["Si", 0.1667, 0.5, 0.1066], ["Si", 0.3333, 0.8333, 0.1066], ["Si", 0.1667, 1.0, 0.1066], ["Si", 0.3333, 0.3333, 0.1066], ["Si", 0.5, 0.6667, 0.1066], ["Si", 0.5, 0.1667, 0.1066], ["Si", 0.6667, 0.5, 0.1066], ["Si", 0.8333, 0.8333, 0.1066], ["Si", 0.6667, 1.0, 0.1066], ["Si", 0.8333, 0.3333, 0.1066], ["Si", 0.0, 0.6667, 0.1066], ["Si", 0.0, 0.1667, 0.1066], ["C", 0.1667, 0.6667, 0.1199], ["C", 0.3333, 0.0, 0.1199], ["C", 0.1667, 0.1667, 0.1199], ["C", 0.3333, 0.5, 0.1199], ["C", 0.5, 0.8333, 0.1199], ["C", 0.5, 0.3333, 0.1199], ["C", 0.6667, 0.6667, 0.1199], ["C", 0.8333, 0.0, 0.1199], ["C", 0.6667, 0.1667, 0.1199], ["C", 0.8333, 0.5, 0.1199], ["C", 0.0, 0.8333, 0.1199], ["C", 0.0, 0.3333, 0.1199], ["Si", 0.1667, 0.6667, 0.1599], ["Si", 0.3333, 0.0, 0.1599], ["Si", 0.1667, 0.1667, 0.1599], ["Si", 0.3333, 0.5, 0.1599], ["Si", 0.5, 0.8333, 0.1599], ["Si", 0.5, 0.3333, 0.1599], ["Si", 0.6667, 0.6667, 0.1599], ["Si", 0.8333, 0.0, 0.1599], ["Si", 0.6667, 0.1667, 0.1599], ["Si", 0.8333, 0.5, 0.1599], ["Si", 0.0, 0.8333, 0.1599], ["Si", 0.0, 0.3333, 0.1599], ["C", 1.0, 0.5, 0.1731], ["C", 0.1667, 0.8333, 0.1731], ["C", 0.0, 0.0, 0.1731], ["C", 0.1667, 0.3333, 0.1731], ["C", 0.3333, 0.6667, 0.1731], ["C", 0.3333, 0.1667, 0.1731], ["C", 0.5, 0.5, 0.1731], ["C", 0.6667, 0.8333, 0.1731], ["C", 0.5, 1.0, 0.1731], ["C", 0.6667, 0.3333, 0.1731], ["C", 0.8333, 0.6667, 0.1731], ["C", 0.8333, 0.1667, 0.1731], ["Si", 1.0, 0.5, 0.2131], ["Si", 0.1667, 0.8333, 0.2131], ["Si", 0.0, 0.0, 0.2131], ["Si", 0.1667, 0.3333, 0.2131], ["Si", 0.3333, 0.6667, 0.2131], ["Si", 0.3333, 0.1667, 0.2131], ["Si", 0.5, 0.5, 0.2131], ["Si", 0.6667, 0.8333, 0.2131], ["Si", 0.5, 1.0, 0.2131], ["Si", 0.6667, 0.3333, 0.2131], ["Si", 0.8333, 0.6667, 0.2131], ["Si", 0.8333, 0.1667, 0.2131], ["C", 0.1667, 0.6667, 0.2265], ["C", 0.3333, 0.0, 0.2265], ["C", 0.1667, 0.1667, 0.2265], ["C", 0.3333, 0.5, 0.2265], ["C", 0.5, 0.8333, 0.2265], ["C", 0.5, 0.3333, 0.2265], ["C", 0.6667, 0.6667, 0.2265], ["C", 0.8333, 0.0, 0.2265], ["C", 0.6667, 0.1667, 0.2265], ["C", 0.8333, 0.5, 0.2265], ["C", 0.0, 0.8333, 0.2265], ["C", 0.0, 0.3333, 0.2265], ["H", 0.1667, 0.6667, 0.2491], ["H", 0.3333, 0.0, 0.2491], ["H", 0.1667, 0.1667, 0.2491], ["H", 0.3333, 0.5, 0.2491], ["H", 0.5, 0.8333, 0.2491], ["H", 0.5, 0.3333, 0.2491], ["H", 0.6667, 0.6667, 0.2491], ["H", 0.8333, 0.0, 0.2491], ["H", 0.6667, 0.1667, 0.2491], ["H", 0.8333, 0.5, 0.2491], ["H", 0.0, 0.8333, 0.2491], ["H", 0.0, 0.3333, 0.2491], ["N", 0.0464, 0.0451, 0.9026], ["O", 0.2471, 0.8884, 0.7931], ["Tb", 0.874, 0.4029, 0.6434], ["O", 0.5922, 0.2327, 0.8427], ["Tb", 0.5265, 0.1342, 0.6515], ["O", 0.2529, 0.9567, 0.6798], ["O", 0.666, 0.3545, 0.965], ["O", 0.9924, 0.3028, 0.6632], ["N", 0.0262, 0.3429, 0.7521], ["O", 0.1316, 0.8045, 0.9074], ["O", 0.3856, 0.1182, 0.9054], ["Tb", 0.7889, 0.1377, 0.7667], ["O", 0.3069, 0.489, 0.8448], ["N", 0.3686, 0.7034, 0.9002], ["Tb", 0.3759, 0.7786, 0.7784], ["Tb", 0.2297, 0.4538, 0.8871], ["O", 0.8182, 0.6362, 0.6129], ["Tb", 0.7385, 0.4455, 0.8206], ["O", 0.4758, 0.4842, 0.6142], ["Tb", 0.7067, 0.4656, 0.7564], ["O", 0.3507, 0.6464, 0.67], ["O", 0.5555, 0.0034, 0.7826], ["Ge", 0.5807, 0.3664, 0.6969], ["N", 0.6565, 0.8119, 0.7075], ["O", 0.5443, 0.3464, 0.7918], ["O", 0.3643, 0.1774, 0.6132], ["Tb", 0.9579, 0.3771, 0.7062], ["O", 0.7262, 0.3379, 0.6832], ["N", 0.4592, 0.3215, 0.6657], ["Tb", 0.7998, 0.9809, 0.8924], ["O", 0.0388, 0.5784, 0.676], ["Ge", 0.1221, 0.7856, 0.822], ["Tb", 0.3896, 0.421, 0.8065], ["Tb", 0.0992, 0.7655, 0.7116], ["O", 0.5818, 0.5121, 0.8444], ["O", 0.0025, 0.486, 0.9652], ["Tb", 0.1093, 0.0293, 0.7778], ["Tb", 0.2903, 0.4161, 0.655], ["O", 0.0545, 0.4584, 0.9092], ["Tb", 0.5224, 0.6783, 0.8546], ["O", 0.8886, 0.0094, 0.7818], ["Tb", 0.9842, 0.2926, 0.9402], ["O", 0.5898, 0.9967, 0.6748], ["O", 0.4859, 0.2327, 0.7226], ["Tb", 0.342, 0.9054, 0.8877], ["O", 0.363, 0.1667, 0.9651], ["O", 0.2438, 0.4131, 0.7092], ["O", 0.7971, 0.1507, 0.9648], ["Ge", 0.7188, 0.689, 0.6945], ["O", 0.3344, 0.6717, 0.9651], ["O", 0.3427, 0.6602, 0.6147], ["O", 0.8364, 0.0002, 0.6631], ["Tb", 0.12, 0.0398, 0.8518], ["Tb", 0.7669, 0.8131, 0.8062], ["Ge", 0.0016, 0.4849, 0.771], ["O", 0.0154, 0.0163, 0.9642], ["O", 0.2348, 0.2358, 0.7546], ["Tb", 0.6478, 0.5278, 0.9353], ["N", 0.0432, 0.1776, 0.9004], ["O", 0.4954, 0.9735, 0.9646], ["O", 0.3474, 0.5329, 0.7646], ["Tb", 0.5721, 0.1662, 0.9355], ["O", 0.773, 0.6251, 0.7903], ["O", 0.5215, 0.7179, 0.8096], ["Tb", 0.4117, 0.6549, 0.7139], ["N", 0.0019, 0.0251, 0.618], ["Tb", 0.9844, 0.8496, 0.9336], ["O", 0.846, 0.1862, 0.6173], ["Tb", 0.2561, 0.14, 0.7092], ["O", 0.3012, 0.751, 0.7342], ["O", 0.8303, 0.672, 0.9644], ["O", 0.1398, 0.1765, 0.6672], ["Tb", 0.199, 0.705, 0.6426], ["Ge", 0.7313, 0.9932, 0.6938], ["Tb", 0.2036, 0.0446, 0.641], ["O", 0.0088, 0.8793, 0.8192], ["O", 0.6553, 0.371, 0.9068], ["Ge", 0.2067, 0.3793, 0.7464], ["O", 0.6126, 0.004, 0.9096], ["Ge", 0.9787, 0.1548, 0.6413], ["O", 0.3912, 0.399, 0.9056], ["Tb", 0.5417, 0.8107, 0.6436], ["O", 0.0347, 0.5292, 0.6135], ["N", 0.8158, 0.3564, 0.7849], ["Tb", 0.16, 0.6544, 0.9351], ["Tb", 0.2485, 0.2023, 0.9313], ["O", 0.9401, 0.5441, 0.7368], ["O", 0.8037, 0.1351, 0.7185], ["O", 0.2535, 0.932, 0.8486], ["Tb", 0.5253, 0.7962, 0.936], ["O", 0.7233, 0.7782, 0.9194], ["N", 0.6344, 0.5318, 0.7169], ["Tb", 0.4992, 0.3127, 0.8745], ["O", 0.6953, 0.8306, 0.6126], ["O", 0.7538, 0.8771, 0.8525], ["Ge", 0.5924, 0.4598, 0.6383], ["O", 0.4997, 0.521, 0.9657], ["O", 0.91, 0.7729, 0.6875], ["Tb", 0.8668, 0.8079, 0.6409], ["O", 0.1418, 0.8195, 0.9646], ["N", 0.268, 0.1851, 0.8203], ["O", 0.1726, 0.3238, 0.964], ["N", 0.1371, 0.8411, 0.6166], ["O", 0.1291, 0.9536, 0.7362], ["N", 0.6603, 0.3443, 0.6203], ["Tb", 0.4489, 0.1193, 0.8073], ["N", 0.4714, 0.9642, 0.6193], ["O", 0.1583, 0.3257, 0.6164], ["N", 0.6396, 0.6309, 0.6583]]}, "definitions": "The barrier for holes is the channel's valence edge less the insulator's, and that for electrons is the insulator's conduction edge less the channel's. By our own rule, the glass's valence edge passes over one filled level for every 20 anions, which in oxides usually puts it 0.2 to 0.7 eV under the highest, and with nitrogen can put it further. Its conduction edge passes over up to as many empty levels that are spread over fewer than ten atoms.", "notes_on_the_results": {"why_null": "Most of this design's stacks have no gap, so charge can cross their interfaces and pin the line-up. The mean barriers are left null, as are those of each stack with no gap."}, "run_times": ["r²SCAN and HSE06 on the channel's crystal in our DFT code (8 atoms): 8 s on 16 vCPUs (Intel Xeon).", "melt, quench and vibrations of the glass with PET-MAD, 6 runs (98 atoms): 999 to 2,184 s each on 4 vCPUs (AMD EPYC, Intel Xeon).", "r²SCAN relaxation of the glass in our DFT code, 6 runs (98 atoms): 214 to 774 s each on 16 vCPUs (AMD EPYC, Intel Xeon).", "levels of the glass in our DFT code, once with HSE06 and twice with dielectric-dependent PBE0, 6 runs (98 atoms): 334 to 624 s each on 16 vCPUs (Intel Xeon).", "melt and quench of the insulator on the channel with PET-MAD, 10 runs (277 atoms): 549 to 6,176 s each on 16 vCPUs (AMD EPYC, Intel Xeon).", "r²SCAN relaxation of the stack in our DFT code, 10 runs (373 atoms): 424 to 878 s each on 16 vCPUs (AMD EPYC, Intel Xeon)."]}